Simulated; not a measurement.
{"material": "amorphous La₂O₃", "defect": "Ga in place of La", "method": "These results are calculated by density functional theory, in the hybrid HSE06 unless a key names another functional. The film is modelled by 6 periodic cells, with no surface, which were chosen from 9 for a low energy and a wide gap. First the learned potential PET-MAD-S 1.6 quenched them from the melt at about 400 K/ps, with springs to keep hot anions from pairing. r²SCAN then aged each by keeping whichever of over 100 local disturbances lowered it, and r²SCAN+rVV10 relaxed it to zero stress. Plain r²SCAN then relaxed its atoms once more. Each site is a random La atom of a cell. The film only relaxes about the defect, and isn't melted or annealed with it, so an impurity that was there during growth may be bonded otherwise. Our plane-wave PAW DFT code relaxed each charge at fixed volume and spin, first in r²SCAN (500 eV) from distorted starts and from the neighbouring charges' structures, and then in HSE06 (450 eV) from the best of those, at Γ. Spin–orbit coupling and zero-point motion are left out. Charged cells have Kumagai and Oba's correction, and vertical levels that of Gake et al., both in our own code, with the film's dielectric constants from perturbation theory in r²SCAN, at Γ in one to three of its cells.", "known_error": "In our tests, mostly on vacancies, H and main-group guests in oxides and nitrides, a site's thermodynamic level in HSE06 moved by 0.05 eV in VASP at the same structures (root mean square), by 0.2 in a cell four times as large, and by 0.2 with 60% more starts, which moved a mean of six sites by 0.1. Most hardly moved, and a few by 1 eV or more. Those starts moved HSE06's vertical levels by 0.4 eV, and formation energies in both HSE06 and r²SCAN by 0.2, apart from two sites in Si₃N₄. Where we compared them, HSE06's gaps of such cells lay from about 1.5 eV under measured ones (SiO₂ and AlN) to about 1 over (Nb₂O₅), so whether a level near an edge is in a real film's gap isn't settled.", "check_against_measurements": "In HSE06, eleven vertical levels in amorphous oxides were 0.9 eV from measured absorption, photoemission and detrapping energies (root mean square), which misses our bar of 0.6, though an absorption also has the attraction that these leave out. The error in a change was 1.2 eV, against 2.1 for predicting none. HSE06's thermodynamic levels in two silicate glasses failed against redox potentials in melts: under 80% of pairs were in order, and changes were worse than predicting none. A melt compensates each charge and these cells don't, and the errors follow the defect's charge, by about 1 eV for each unit.", "definitions": "A level is the Fermi level at which two relaxed charges are equal in energy, whatever barrier lies between them. A vertical level keeps the atoms of its first charge, and has no attraction between electron and hole. Each method's edges are its own highest filled and lowest empty levels of the same cell with nothing added. They can be tail states, and they and the film's own traps can lie on the miscoordinated atoms that a fast quench leaves. U is the level at which a charge gains an electron less that at which it loses one. It is given only at sites where every carrier is on or beside the defect, and the spin on the Ga changes in both steps with no bond between anions made or broken, so its mean needn't be the difference of the mean levels. A carrier counts as spread if under about half of it lies in a sphere of 15 atoms' volume. So small a cell can't hold a shallow, hydrogen-like state. A state with no unpaired electron is spin-restricted. Each method has its own state of each charge, which is the lowest that it found, except that one with a spread carrier has to be 0.7 eV lower to count, and one with a carrier trapped elsewhere 0.5 eV. Charges that weren't tried can be lower, as the film itself can trap further carriers. A bond is any contact within 0.45 Å of the covalent radii's sum that no third atom bridges at over 80°. Formation energies have the Fermi level at the method's own valence edge, and exchange atoms with α-Ga and double hcp La. They leave out what the glass itself gained, where undoing the defect shows a gain. If the Ga held all the change, its formal valence would be the charge plus 3. An atom's spin or share is that in its Voronoi cell.", "charges_tried": ["+1", "0", "−1", "−2"], "site": "2 of 6", "place_angstrom": [9.35, 4.81, 5.57], "bonds_of_the_La_that_was_there_in_r2scan": "O at 2.27, O at 2.33, O at 2.35, O at 2.42, O at 2.54, O at 2.88 Å", "the_host_cells_atoms_by_number_of_bonds_in_r2scan": {"La": {"5": 3, "6": 22, "7": 17}, "O": {"3": 2, "4": 45, "5": 16}}, "structure_before_relaxing_made_from_the_r2scan_host": {"lattice_angstrom": [[12.335, 0.01, 0.877], [-0.002, 11.913, -0.196], [0.878, -0.191, 12.396]], "positions_angstrom": {"La1": [11.72, 5.11, 2.46], "La2": [-0.55, 11.29, 6.89], "La3": [0.9, 1.71, 1.1], "La4": [11.91, 8.24, 10.0], "La5": [2.47, 1.95, 6.88], "La6": [5.28, 7.83, 4.28], "La7": [2.35, 6.82, 10.93], "La8": [1.89, 8.21, 2.51], "La9": [5.73, 7.85, 12.79], "La10": [8.53, 6.84, 8.87], "La11": [2.26, 8.27, 6.53], "La12": [7.99, 1.18, 5.45], "La13": [11.58, 1.24, 11.37], "La14": [8.39, 9.95, 6.96], "La15": [6.01, 4.24, 5.28], "La16": [12.45, 4.73, 8.74], "La17": [10.78, 10.87, 4.15], "La18": [6.68, 4.96, 1.93], "La19": [8.9, 7.6, 3.57], "La20": [12.09, 2.6, 5.4], "La21": [7.6, 1.67, 12.26], "La22": [9.28, 2.29, 2.24], "La23": [8.81, 10.61, 10.52], "La24": [4.78, 1.64, 3.23], "La25": [5.71, 0.94, 9.25], "La26": [4.99, 11.0, 5.89], "La27": [4.18, 5.23, 8.03], "La28": [11.47, 10.15, 0.89], "La29": [1.86, 11.37, 3.78], "La30": [7.36, 10.86, 2.18], "La31": [6.46, 4.61, 10.71], "La32": [4.02, 11.33, 0.02], "La33": [5.31, 8.68, 8.92], "La34": [8.42, 8.11, 0.33], "La35": [2.36, 10.85, 9.66], "La36": [3.16, 4.82, 1.18], "La37": [2.68, 2.66, 10.33], "La38": [10.42, 4.86, 11.69], "La39": [9.26, 2.66, 8.71], "La40": [11.43, 7.8, 6.16], "La41": [2.6, 4.99, 4.57], "O42": [13.7, 0.99, 9.83], "O43": [10.68, 9.62, 11.58], "O44": [9.04, 0.3, 3.48], "O45": [5.75, 0.48, 1.49], "O46": [4.12, 3.51, 6.28], "O47": [9.9, 0.02, 6.37], "O48": [3.83, 12.54, 10.68], "O49": [4.22, 10.81, 8.15], "O50": [10.41, 9.34, 8.23], "O51": [6.82, 8.51, 2.63], "O52": [7.16, 2.91, 3.63], "O53": [9.44, 6.22, 1.58], "O54": [1.07, 9.84, 7.94], "O55": [4.53, 5.93, 11.65], "O56": [6.68, -0.18, 10.95], "O57": [13.6, 3.72, 6.82], "O58": [6.92, 11.98, 7.09], "O59": [12.28, 0.83, 3.84], "O60": [8.77, 4.7, 9.81], "O61": [4.46, 9.42, 14.0], "O62": [2.85, 0.79, 2.04], "O63": [1.49, 7.08, 4.57], "O64": [8.97, 3.46, 13.06], "O65": [13.6, 8.9, 11.7], "O66": [9.36, 6.72, 6.78], "O67": [0.82, 0.82, 5.74], "O68": [2.44, 3.52, 12.39], "O69": [7.61, 9.08, 9.07], "O70": [3.99, 6.8, 2.36], "O71": [4.2, 6.32, 5.82], "O72": [7.81, 3.28, 6.62], "O73": [9.55, 9.46, 2.18], "O74": [2.21, 4.11, 8.59], "O75": [9.97, 7.04, 10.69], "O76": [10.15, 0.45, 9.63], "O77": [0.04, 12.14, -0.8], "O78": [4.74, 3.26, 9.47], "O79": [6.17, 6.3, 8.95], "O80": [8.75, 0.69, 0.34], "O81": [6.63, 6.41, 0.06], "O82": [4.5, 4.07, 3.35], "O83": [7.11, 6.02, 4.21], "O84": [11.06, 3.02, 0.91], "O85": [7.36, 2.37, 10.06], "O86": [0.24, 6.95, 7.19], "O87": [5.2, 3.7, 0.49], "O88": [6.73, 9.67, 0.01], "O89": [1.15, 6.62, 0.94], "O90": [3.41, 9.48, 4.81], "O91": [10.41, 3.51, 3.92], "O92": [3.61, 9.33, -1.38], "O93": [6.29, -0.03, 4.3], "O94": [11.18, 3.22, 10.17], "O95": [3.25, 7.37, 8.6], "O96": [12.62, 5.98, 11.01], "O97": [12.51, -1.95, 6.03], "O98": [9.59, 9.13, 5.15], "O99": [1.11, 3.88, 2.87], "O100": [6.24, 9.04, 6.2], "O101": [10.73, 3.74, 7.1], "O102": [12.7, 9.93, 2.89], "O103": [10.87, 6.38, 4.28], "O104": [3.54, 0.73, 5.07], "Ga105": [9.35, 4.81, 5.57]}}, "gap_in_hse06_ev": 4.82, "gap_in_r2scan_ev": 3.8, "levels": [{"charges": "+1/0", "above_valence_edge_in_hse06_ev": 0.92, "below_conduction_edge_in_hse06_ev": 3.91, "above_valence_edge_in_r2scan_ev": 0.24, "notes_on_hse06": ["Here a carrier lies mainly on the film's atoms beyond the defect's first neighbours at charge +1, in a trap that the film has anyway or that the defect made."]}, {"charges": "0/−1", "above_valence_edge_in_hse06_ev": 4.01, "below_conduction_edge_in_hse06_ev": 0.81, "above_valence_edge_in_r2scan_ev": 3.29, "notes_on_hse06": ["Here a carrier lies mainly on the film's atoms beyond the defect's first neighbours at charge −1, in a trap that the film has anyway or that the defect made."]}, {"charges": "−1/−2", "above_valence_edge_in_hse06_ev": 3.66, "below_conduction_edge_in_hse06_ev": 1.16, "above_valence_edge_in_r2scan_ev": 2.89, "notes_on_hse06": ["Here a carrier lies mainly on the film's atoms beyond the defect's first neighbours at charge −1, in a trap that the film has anyway or that the defect made."]}, {"charges": "0/−2", "above_valence_edge_in_hse06_ev": 3.84, "below_conduction_edge_in_hse06_ev": 0.99, "above_valence_edge_in_r2scan_ev": 3.09}], "vertical_levels": [{"from_charge": "−2", "to_charge": "−1", "above_valence_edge_in_hse06_ev": 1.47, "below_conduction_edge_in_hse06_ev": 3.36}], "states_in_hse06": [{"charge": "+1", "unpaired_electrons": 1, "carriers": "some trapped elsewhere in the film", "lowest_of_the_charges_tried_at_fermi_levels": "below 0.92 eV", "formation_energy_in_r2scan_ev": 2.49, "correction_included_in_hse06_ev": -0.08, "bonds_of_the_added_Ga": "O at 1.83, O at 1.88, O at 1.88, O at 1.88 Å", "atoms_with_most_spin": [{"atom": "O61", "spin": 0.73, "from_the_added_atom_angstrom": 8.6, "bonds": "La at 2.49, La at 2.55, La at 2.74, La at 3.09 Å"}, {"atom": "O70", "spin": 0.26, "from_the_added_atom_angstrom": 7.3, "bonds": "La at 2.46, La at 2.54, La at 2.57, La at 2.58 Å"}], "other_minima": [{"uncorrected_energy_over_this_in_hse06_ev": 0.51, "unpaired_electrons": 1}, {"uncorrected_energy_over_this_in_hse06_ev": 1.16, "unpaired_electrons": 1, "carriers": "on or beside the defect"}], "unpaired_electrons_tried_in_either_method": [1], "starts": {"HSE06": 3, "r²SCAN": 12}, "largest_force_ev_per_angstrom": 0.053, "relaxed_positions_of_atoms_that_moved_over_0.15_angstrom": {"La3": [0.87, 1.5, 1.08], "La7": [2.27, 6.66, 10.74], "La8": [1.43, 8.02, 2.47], "La9": [5.65, 7.76, 12.64], "La10": [8.55, 6.78, 8.65], "La15": [6.17, 4.36, 5.25], "La19": [8.9, 7.47, 3.69], "La22": [9.48, 2.28, 2.41], "La29": [1.97, 11.19, 3.81], "La38": [10.29, 4.96, 11.62], "O42": [13.95, 1.12, 9.78], "O50": [10.41, 9.21, 8.08], "O51": [6.91, 8.62, 2.77], "O53": [9.28, 6.21, 1.62], "O59": [11.69, 1.19, 3.62], "O61": [4.34, 9.2, 14.19], "O62": [2.84, 0.61, 2.12], "O64": [9.12, 3.41, 13.12], "O66": [9.38, 6.28, 6.32], "O68": [2.68, 3.19, 12.5], "O70": [3.8, 7.02, 2.29], "O72": [8.07, 3.47, 6.51], "O74": [2.3, 4.59, 9.04], "O75": [9.77, 7.14, 10.59], "O77": [0.03, 12.04, -0.92], "O80": [8.87, 0.76, 0.49], "O83": [6.86, 6.11, 4.02], "O84": [11.2, 2.87, 1.04], "O89": [1.09, 6.46, 0.76], "O90": [3.39, 9.59, 4.94], "O91": [10.19, 3.92, 4.32], "O96": [12.37, 6.03, 10.99], "O99": [1.03, 4.06, 2.98], "O102": [12.77, 10.18, 2.85], "O103": [11.39, 7.05, 3.8], "Ga105": [9.56, 4.49, 5.99]}}, {"charge": "0", "unpaired_electrons": 0, "lowest_of_the_charges_tried_at_fermi_levels": "above 0.92 eV and below 3.84 eV", "formation_energy_in_r2scan_ev": 2.74, "bonds_of_the_added_Ga": "O at 1.83, O at 1.88, O at 1.88, O at 1.88 Å", "unpaired_electrons_tried_in_either_method": [0], "starts": {"HSE06": 1, "r²SCAN": 9}, "largest_force_ev_per_angstrom": 0.034, "relaxed_positions_of_atoms_that_moved_over_0.15_angstrom": {"La1": [11.69, 5.28, 2.49], "La3": [0.8, 1.56, 1.05], "La7": [2.28, 6.68, 10.74], "La8": [1.66, 8.12, 2.43], "La10": [8.55, 6.77, 8.65], "La15": [6.19, 4.34, 5.25], "La19": [8.91, 7.48, 3.67], "La20": [12.1, 2.76, 5.36], "La22": [9.43, 2.32, 2.42], "La29": [1.98, 11.23, 3.77], "La38": [10.29, 4.95, 11.63], "O42": [13.93, 1.11, 9.74], "O50": [10.42, 9.23, 8.06], "O59": [11.64, 1.25, 3.6], "O66": [9.39, 6.29, 6.35], "O67": [0.79, 0.86, 5.56], "O68": [2.53, 3.28, 12.44], "O70": [3.78, 6.79, 2.37], "O72": [8.07, 3.46, 6.53], "O74": [2.28, 4.56, 8.98], "O75": [9.78, 7.13, 10.58], "O77": [-0.01, 12.04, -0.92], "O80": [8.8, 0.75, 0.47], "O83": [6.87, 6.1, 4.03], "O84": [11.12, 2.86, 1.01], "O89": [1.1, 6.59, 0.76], "O91": [10.17, 3.94, 4.31], "O96": [12.39, 6.03, 10.98], "O99": [1.04, 4.09, 2.94], "O102": [12.75, 10.23, 2.84], "O103": [11.33, 7.04, 3.83], "Ga105": [9.56, 4.5, 6.0]}}, {"charge": "−1", "unpaired_electrons": 1, "carriers": "some trapped elsewhere in the film", "formation_energy_in_r2scan_ev": 6.02, "correction_included_in_hse06_ev": 0.17, "bonds_of_the_added_Ga": "O at 1.83, O at 1.87, O at 1.88, O at 1.89 Å", "atoms_with_most_spin": [{"atom": "La5", "spin": 0.23, "from_the_added_atom_angstrom": 6.0, "bonds": "O at 2.35, O at 2.36, O at 2.39, O at 2.45, O at 2.63, O at 2.68 Å"}, {"atom": "La25", "spin": 0.21, "from_the_added_atom_angstrom": 6.1, "bonds": "O at 2.29, O at 2.31, O at 2.40, O at 2.46, O at 2.47 Å"}, {"atom": "La26", "spin": 0.14, "from_the_added_atom_angstrom": 7.1, "bonds": "O at 2.37, O at 2.40, O at 2.42, O at 2.42, O at 2.43, O at 2.50 Å"}], "other_minima": [{"uncorrected_energy_over_this_in_hse06_ev": 0.63, "unpaired_electrons": 1, "carriers": "on or beside the defect"}], "unpaired_electrons_tried_in_either_method": [1], "starts": {"HSE06": 3, "r²SCAN": 20}, "largest_force_ev_per_angstrom": 0.028, "relaxed_positions_of_atoms_that_moved_over_0.15_angstrom": {"La1": [11.67, 5.29, 2.5], "La8": [1.71, 8.13, 2.49], "La10": [8.63, 6.76, 8.68], "La11": [2.38, 8.27, 6.65], "La15": [6.22, 4.35, 5.26], "La19": [8.95, 7.48, 3.71], "La20": [12.09, 2.76, 5.33], "La22": [9.44, 2.3, 2.43], "La25": [5.84, 1.05, 9.32], "La27": [4.25, 5.08, 7.98], "La29": [1.97, 11.23, 3.76], "La33": [5.32, 8.45, 9.02], "La35": [2.34, 10.82, 9.5], "La37": [2.77, 2.47, 10.22], "La41": [2.74, 5.07, 4.54], "O42": [13.61, 0.9, 9.72], "O44": [8.9, 0.29, 3.6], "O46": [4.23, 3.54, 6.15], "O48": [3.92, 12.37, 10.55], "O49": [3.9, 9.92, 7.92], "O50": [10.38, 9.19, 8.14], "O59": [11.58, 1.25, 3.56], "O66": [9.41, 6.29, 6.39], "O67": [0.72, 0.85, 5.54], "O68": [2.61, 3.3, 12.28], "O70": [3.8, 6.79, 2.39], "O72": [8.09, 3.45, 6.54], "O74": [2.28, 3.96, 8.53], "O79": [6.31, 6.19, 8.83], "O80": [8.86, 0.77, 0.54], "O83": [6.93, 6.1, 4.04], "O85": [7.49, 2.42, 10.16], "O91": [10.18, 3.98, 4.32], "O95": [3.25, 7.09, 8.67], "O100": [6.35, 9.12, 6.02], "O102": [12.73, 10.19, 2.87], "O103": [11.33, 7.02, 3.9], "Ga105": [9.57, 4.5, 6.01]}}, {"charge": "−2", "unpaired_electrons": 0, "carriers": "on or beside the defect", "lowest_of_the_charges_tried_at_fermi_levels": "above 3.84 eV", "formation_energy_in_r2scan_ev": 8.91, "correction_included_in_hse06_ev": 0.49, "bonds_of_the_added_Ga": "O at 1.98, O at 1.99, O at 2.02, La at 3.62 Å", "other_minima": [{"uncorrected_energy_over_this_in_hse06_ev": 0.08, "unpaired_electrons": 0}], "unpaired_electrons_tried_in_either_method": [0, 2], "starts": {"HSE06": 2, "r²SCAN": 31}, "largest_force_ev_per_angstrom": 0.039, "relaxed_positions_of_atoms_that_moved_over_0.15_angstrom": {"La2": [-0.6, 11.16, 6.7], "La3": [0.72, 1.57, 1.16], "La7": [2.31, 6.75, 10.7], "La8": [1.56, 8.03, 2.5], "La9": [5.49, 7.84, 12.77], "La10": [8.59, 6.66, 8.76], "La12": [8.2, 1.18, 5.38], "La13": [11.58, 1.27, 11.15], "La15": [6.23, 4.43, 5.35], "La16": [12.54, 4.88, 8.83], "La17": [10.78, 10.57, 4.09], "La18": [6.45, 4.93, 1.95], "La19": [8.95, 7.34, 3.55], "La22": [9.3, 2.3, 2.07], "La39": [9.14, 2.94, 8.64], "La40": [11.5, 7.5, 6.16], "La41": [2.71, 4.99, 4.68], "O42": [13.88, 1.23, 9.89], "O47": [9.83, -0.38, 6.23], "O50": [10.45, 8.98, 8.01], "O51": [6.91, 8.67, 2.85], "O52": [7.15, 2.86, 3.82], "O54": [1.03, 9.98, 7.94], "O58": [6.97, 12.19, 7.06], "O59": [12.36, 0.61, 4.03], "O60": [8.63, 4.75, 10.02], "O63": [1.61, 7.1, 4.7], "O64": [8.8, 3.47, 13.13], "O66": [10.42, 5.52, 7.53], "O68": [2.25, 3.37, 12.52], "O71": [4.42, 6.32, 5.8], "O72": [7.81, 4.35, 7.07], "O74": [2.34, 4.63, 8.99], "O75": [9.8, 7.08, 10.64], "O76": [10.24, 0.18, 9.53], "O80": [8.71, 0.78, 0.21], "O81": [6.43, 6.46, 0.19], "O83": [6.84, 6.12, 3.96], "O84": [10.71, 3.14, 0.35], "O86": [0.5, 7.06, 7.28], "O87": [5.04, 3.65, 0.41], "O89": [1.18, 6.59, 0.71], "O90": [3.47, 9.6, 4.89], "O91": [11.22, 2.99, 3.12], "O94": [11.09, 3.27, 9.88], "O95": [3.41, 7.48, 8.53], "O96": [12.43, 6.05, 10.98], "O97": [12.53, -2.14, 5.93], "O98": [9.54, 8.71, 5.27], "O99": [1.3, 4.29, 2.95], "O100": [6.21, 9.09, 6.34], "O101": [9.95, 2.79, 6.29], "O103": [11.5, 7.0, 3.8], "Ga105": [9.45, 4.73, 6.0]}}]}